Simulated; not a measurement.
{"formula": "Na3Sr3GaP4", "space_group": "P6_3mc", "property": "Raman spectrum", "method": {"name": "harmonic modes at Γ, from force constants by displacements in r²SCAN+rVV10, and Born charges and Raman tensors by perturbation theory in r²SCAN, with Placzek's formula for a powder's areas at 532 nm and 300 K, off resonance", "program": "The DFT code, with our own scripts for the modes, their symmetries and their areas", "known_error": "In our tests on 40 insulators, half of 110 measured Raman lines were met within 1.4%, and nine in ten within 7%; the line of largest area was the one that is measured strongest in 8 of 10 crystals (whose spectra we took from memory), and no efficiency was set against a measured one."}, "notes": ["Strongest means of largest area. Widths aren't calculated, and a narrow line may stand taller.", "Only a few kinds of bond are examined in naming a mode's motion, so it may also stretch others."], "caution": "Some of these results are doubtful; see the notes after them.", "structure": {"cell": {"a": 9.335, "c": 7.356}, "sites": [["Na", "6c", 0.1342, 0.8658, 0], ["Sr", "6c", 0.4775, 0.5225, 0.3311], ["Ga", "2b", "1/3", "2/3", 0.7061], ["P", "2b", "1/3", "2/3", 0.0445], ["P", "6c", 0.1904, 0.8096, 0.6117]], "relaxed_in": "r²SCAN+rVV10", "starting_structure": "a measured one from the Crystallography Open Database"}, "values": {"lines_allowed_by_symmetry": 28, "strongest_line_cm-1": 136, "strongest_line_percent_of_area": 29, "strongest_line_efficiency_1e-9_per_cm_per_sr": 1000, "total_efficiency_1e-9_per_cm_per_sr": 3500, "lines": [{"frequency_cm-1": 72, "symmetry": "E2", "area_percent_of_strongest": 2, "kinetic_energy_and_motion": "Sr 89%"}, {"frequency_cm-1": 78, "symmetry": "E1", "area_percent_of_strongest": 6, "kinetic_energy_and_motion": "Na 61%, Sr 33%"}, {"frequency_cm-1": 82, "symmetry": "E2", "area_percent_of_strongest": "<1", "kinetic_energy_and_motion": "Sr 66%, Na 32%"}, {"frequency_cm-1": 95, "symmetry": "E2", "area_percent_of_strongest": "<1", "kinetic_energy_and_motion": "Sr 54%, Na 23%"}, {"frequency_cm-1": 101, "symmetry": "E2", "area_percent_of_strongest": 10, "kinetic_energy_and_motion": "Na 64%, Sr 30%"}, {"frequency_cm-1": 105, "symmetry": "A1", "area_percent_of_strongest": 31, "kinetic_energy_and_motion": "Sr 49%, Ga 27%, Na 21%"}, {"frequency_cm-1": 109, "symmetry": "E1", "area_percent_of_strongest": 2, "kinetic_energy_and_motion": "Na 60%, Sr 31%"}, {"frequency_cm-1": 118, "symmetry": "A1", "area_percent_of_strongest": 19, "kinetic_energy_and_motion": "Na 61%, Sr 34%"}, {"frequency_cm-1": 129, "symmetry": "E2", "area_percent_of_strongest": 1, "kinetic_energy_and_motion": "Ga 31%, Sr 24%, Na 23%"}, {"frequency_cm-1": 132, "symmetry": "E1", "area_percent_of_strongest": 5, "kinetic_energy_and_motion": "Sr 75%"}, {"frequency_cm-1": 136, "symmetry": "A1", "area_percent_of_strongest": 100, "kinetic_energy_and_motion": "Sr 48%, Na 29%, Ga 20%"}, {"frequency_cm-1": 141, "symmetry": "E1", "area_percent_of_strongest": 7, "kinetic_energy_and_motion": "Na 44%, Sr 32%, P 23%"}, {"frequency_cm-1": 149, "symmetry": "E2", "area_percent_of_strongest": "<1", "kinetic_energy_and_motion": "Na 49%, P 28%"}, {"frequency_cm-1": 150, "symmetry": "E1", "area_percent_of_strongest": 3, "kinetic_energy_and_motion": "Sr 53%, Ga 25%"}, {"frequency_cm-1": 159, "symmetry": "E2", "area_percent_of_strongest": "<1", "kinetic_energy_and_motion": "P 78%"}, {"frequency_cm-1": 162, "symmetry": "E1", "area_percent_of_strongest": 18, "kinetic_energy_and_motion": "P 77%; turns GaP₄ groups"}, {"frequency_cm-1": 165, "symmetry": "A1", "area_percent_of_strongest": 71, "kinetic_energy_and_motion": "Na 69%"}, {"frequency_cm-1": 196, "symmetry": "A1", "area_percent_of_strongest": 1, "kinetic_energy_and_motion": "P 74%; bends GaP₄ groups"}, {"frequency_cm-1": 197, "symmetry": "E2", "area_percent_of_strongest": "<1", "kinetic_energy_and_motion": "P 75%, Na 18%"}, {"frequency_cm-1": 198, "symmetry": "E1", "area_percent_of_strongest": 5, "kinetic_energy_and_motion": "P 69%, Na 30%; bends GaP₄ groups"}, {"frequency_cm-1": 217, "symmetry": "E2", "area_percent_of_strongest": 10, "kinetic_energy_and_motion": "Na 69%, Ga 16%"}, {"frequency_cm-1": 218, "symmetry": "E1", "area_percent_of_strongest": 2, "kinetic_energy_and_motion": "P 64%, Na 16%; bends GaP₄ groups"}, {"frequency_cm-1": 238, "symmetry": "E1", "area_percent_of_strongest": 5, "kinetic_energy_and_motion": "P 49%, Na 43%"}, {"frequency_cm-1": 255, "symmetry": "E2", "area_percent_of_strongest": 7, "kinetic_energy_and_motion": "P 93%; bends GaP₄ groups"}, {"frequency_cm-1": 262, "symmetry": "A1", "area_percent_of_strongest": 17, "kinetic_energy_and_motion": "P 89%; stretches Ga–P antisymmetrically"}, {"frequency_cm-1": 290, "symmetry": "E2", "area_percent_of_strongest": 20, "kinetic_energy_and_motion": "P 73%, Ga 21%; stretches Ga–P antisymmetrically"}, {"frequency_cm-1": 303, "symmetry": "E1", "area_percent_of_strongest": "<1", "kinetic_energy_and_motion": "P 70%, Ga 24%; stretches Ga–P antisymmetrically"}, {"frequency_cm-1": 308, "symmetry": "A1", "area_percent_of_strongest": 2, "kinetic_energy_and_motion": "P 98%; stretches Ga–P"}], "optical_modes_by_where_symmetry_allows_them": {"Raman": "11E2", "Raman and infrared": "7A1 + 10E1", "neither Raman nor infrared": "3A2 + 8B1 + 3B2"}, "mean_electronic_permittivity": 6.64}, "ground_state": {"method": "r²SCAN+rVV10", "program": "dft", "energy_above_hull_meV_per_atom": 0, "magnetic_order": "none"}, "notes_on_the_results": {"notes": ["The line at 165 cm⁻¹ is 71% as strong as the strongest, so the calculation's error could make them change places.", "In the vibration at 136 cm⁻¹, with the largest move of an atom taken as 0.1 Å, the first-order changes of length include −0.01 to +0.04 Å for Ga–P (2.41 to 2.49 Å long, and changing most at 2.49), −0.10 to +0.01 Å for Na–P (2.86 to 3.24 Å long, and changing most at 3.24) and −0.05 to +0.06 Å for Sr–P (3.11 to 3.44 Å long, and changing most at 3.20).", "With a least direct gap of only 1.01 eV in r²SCAN+rVV10, the Raman strengths are rough, and in our test a gap of 1.2 eV gave ZnO the wrong strongest line. They grow fast as a gap narrows, so any error in the gap shows in them, and a laser of 2.33 eV that is near the real gap, or above it, gives other strengths, by resonance.", "Polar modes are given at their transverse frequencies, with only the Raman area that is scattered within about 15 cm⁻¹ of those. Their longitudinal and oblique waves scatter at other frequencies, up to 329 cm⁻¹, and are left out of the lines, the total and the shares.", "A separate calculation of its harmonic spectrum, by frozen waves, found no imaginary mode at its own wavevectors.", "The remaining notes are on the crystal's structure and ground state.", "At its size, the gap in r²SCAN+rVV10 is typically 20 to 40% too narrow, by our tests, and can be under half the real one."]}, "run_times": {"this_property": ["r²SCAN+rVV10 finite-difference Γ-point phonons with their ground state (22 atoms, 80 k-points): 3.4 min on 16 vCPUs (AMD EPYC).", "r²SCAN DFPT permittivity and Born charges with their ground state (22 atoms, 80 k-points, further k-points of its own for the field's response): 71 s on 16 vCPUs (AMD EPYC).", "r²SCAN DFPT Raman tensors and χ⁽²⁾ with their ground state (22 atoms, 3×3×3 k-mesh, 175-point k-mesh for the density and further k-points of its own for the field's response): 13 min on 16 vCPUs (AMD EPYC).", "Together these used 4.6 vCPU-hours."]}}